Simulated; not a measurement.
{"formula": "TaW2", "space_group": "Fmmm", "property": "plasma frequency and Fermi velocity", "method": {"name": "r²SCAN", "program": "The DFT code and BoltzTraP2 26.3.1", "known_error": "In our tests on 28 metals, its plasma frequencies missed the measured ones by 13% in the median and were mostly too high, most of all in the magnets Fe and FeSn, at 1.7 and 2.6 times the measured."}, "notes": ["BoltzTraP2 interpolated the bands from 711 irreducible k-points. The sums over the Fermi surface are at 300 K, without spin–orbit coupling. The plasma frequency is Drude's, unscreened. All electrons are taken to have one mean free path λ, which isn't calculated. Correlations that make electrons heavier are left out."], "caution": "The crystal's structure or ground state is in some doubt; see the notes after the results.", "values": {"plasma_frequency_eV": 6.92, "rms_fermi_velocity_1e5_m_per_s": 8.57, "resistivity_times_mean_free_path_1e-16_ohm_m2": 9.4, "lowest_plasma_frequency_eV": 6.58, "highest_plasma_frequency_eV": 7.18, "resistivity_times_mean_free_path_along_best_axis_1e-16_ohm_m2": 8.67, "resistivity_times_mean_free_path_along_worst_axis_1e-16_ohm_m2": 10.7}, "structure": {"cell": {"a": 3.198, "b": 4.565, "c": 13.542}, "sites": [["Ta", "4a", 0, 0, 0], ["W", "8i", 0, 0, 0.3308]], "relaxed_in": "r²SCAN", "starting_structure": "a calculated one, made by putting other elements into a structure from the Materials Project or the Crystallography Open Database and relaxing it with the learned potential PET-OMat"}, "ground_state": {"method": "r²SCAN", "program": "dft", "energy_above_hull_meV_per_atom": 51, "magnetic_order": "none"}, "notes_on_the_results": {"notes": ["The plasma frequency is 7.18 eV along a, 6.97 along b and 6.58 along c, with a root mean square of 6.92. On their own k-mesh, these sums have 0.41 states per eV and atom at the Fermi level.", "The resistivity times λ is 8.67 × 10⁻¹⁶ Ω m² along a, 9.09 along b and 10.7 along c, with a harmonic mean of 9.40.", "The remaining notes are on the crystal's structure and ground state.", "The crystal lies 51 meV per atom above another structure of this formula, one from OQMD in space group I4/mmm."]}, "run_times": {"this_property": ["r²SCAN single point with band energies, 3 runs (3 atoms, 945 k-points): from 10 s (bands at 264 k-points) to 16 s (bands at 711 k-points) on 4 vCPUs (AMD EPYC), summing to 39 s.", "BoltzTraP2, band interpolation and Boltzmann transport, 2 runs (3 atoms, 5 bands): 11 s (264 irreducible k-points) and 13 s (711 irreducible k-points) on 4 vCPUs (Intel Xeon).", "Together these used 4.2 vCPU-minutes."]}}